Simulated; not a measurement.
{"formula": "Ba4Mn3PuO12", "space_group": "C2/m", "property": "band gap", "method": {"name": "HSE06, without phonons or spin–orbit coupling", "program": "dft", "known_error": "We have no test on such magnets, and in our tests on four magnetic dioxides of actinides HSE06 missed the measured gap by 0.3 eV on average."}, "notes": ["Whether the gap is direct is judged in the zone of the magnetic cell, which is twice as large as the crystal's primitive cell and folds its bands.", "Excitations within a partly filled d shell can absorb light far below this gap.", "Spin–orbit coupling, which is left out, splits a partly filled f shell, and may change this gap markedly.", "The remaining notes are on the crystal's structure and ground state.", "A partly filled 5f shell has several states in r²SCAN, and a calculation can end in one that is up to 0.1 eV per atom above the lowest, with another gap and another ranking of the magnetic orders. An order of the 5f electrons can distort a crystal far more here than it really does: in our tests it strained a cubic one by 3.5%.", "r²SCAN puts the filled 5f levels of plutonium too high and the empty ones too low, so the real gap may be much wider than r²SCAN's, as it was by 1.5 to 2 eV in our tests of three dioxides.", "r²SCAN+U can choose the wrong magnetic order, or give one to a crystal that really has none."], "caution": "The crystal's structure or ground state is in some doubt; see the notes after the results.", "structure": {"cell": {"a": 10.071, "b": 5.808, "c": 10.164, "beta": 110.05}, "sites": [["Ba", "4i", 0.2222, 0, 0.6549], ["Ba", "4i", 0.3678, 0, 0.1051], ["Mn", "2a", 0, 0, 0], ["Mn", "4i", 0.0832, 0, 0.2623], ["Pu", "2d", 0, 0.5, 0.5], ["O", "4i", 0.107, 0, 0.8781], ["O", "4i", 0.2718, 0, 0.379], ["O", "8j", 0.0318, 0.238, 0.3613], ["O", "8j", 0.1148, 0.2193, 0.1285]], "relaxed_in": "r²SCAN+U (U = 1.7 eV on Mn)", "starting_structure": "a guess, made by putting other elements into another crystal's structure, and relaxing or resizing it with learned potentials"}, "values": {"band_gap_eV": 2.77, "gap_type": "direct", "least_direct_gap_eV": 2.77, "band_gap_with_spin_orbit_eV": null, "sizes_of_the_largest_moments_within_atomic_spheres_μB": {"Pu": 3.51, "Mn": 2.59}}, "ground_state": {"method": "r²SCAN+U", "program": "dft", "energy_above_hull_meV_per_atom": 0, "band_gap_eV": 1.15, "band_gap_with_spin_orbit_eV": 1.01, "magnetic_order": "antiferromagnetic"}, "notes_on_the_results": {"notes": ["HSE06 with spin–orbit coupling isn't set up here for magnets. The change that the coupling makes in r²SCAN+U would leave a gap of 2.63 eV, but what it does to this partly filled shell there needn't hold in HSE06.", "The remaining notes are on the crystal's structure and ground state.", "The crystal's relaxation began in space group R-3m with 20 atoms in the primitive cell, and didn't keep that symmetry.", "The ground state's moments on plutonium are the spins alone, without the orbital moments that spin–orbit coupling brings. The real moments on plutonium, and their order, may be quite different, or they may vanish.", "The ground state's band edges weren't searched for again with spin–orbit coupling, so its gap with that may be too wide."]}, "run_times": {"this_property": ["HSE06 single point with band energies, 2 runs (40 atoms, 12 k-points, bands at 4 k-points, spin-polarised): 17 to 21 min each on 32 vCPUs (Intel Xeon).", "PBEsol+U single point, 2 runs (40 atoms, 9 k-points, spin-polarised): 56 s to 2.0 min each on 4 vCPUs (Intel Xeon).", "PBEsol+U search for the lowest filling of the orbitals (40 atoms, 9 k-points, spin-polarised, light settings): 10 min on 4 vCPUs (Intel Xeon).", "Together these used 21 vCPU-hours."]}}